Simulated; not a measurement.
{"formula": "Cu2C3S3", "space_group": "P-1", "property": "surface energy and work function", "of": {"face": "(1 1 0)", "termination": "half a plane of Cu, with S at 0.55 Å beneath it as cut"}, "method": {"name": "r²SCAN on a slab", "program": "dft", "known_error": "In our r²SCAN tests, work functions were 0.2 eV too low on average and up to 0.7 (37 faces of 16 crystals), and five elements' mean surface energies within 21% of measurement; compounds' are untested."}, "notes": ["The surface stress is rough: in our test on one face of a metal, it went from 0.8 to 1.9 N/m with the mesh and the thickness.", "The cut leaves half of one plane on each side, and a face that ends in a whole plane can have very different values.", "The cut breaks 6.0 Cu–S (2.27 to 2.36 Å) and 1.5 Cu–Cu (2.65 Å) bonds per nm², besides 3.0 Cu–S (3.04 Å) contacts, for the two new faces together.", "The slab is bare and stoichiometric. A learned potential (PET-OMat) chose its cut and starting positions, from which r²SCAN relaxed it, with its middle held. A reconstruction may have been missed, and no other thickness was tried.", "The remaining notes are on the crystal's structure and ground state.", "r²SCAN puts Cu's and Ag's filled d levels too high, so such a compound's gap is typically 0.6 to 1.1 eV too narrow, and can close."], "caution": "Some of these results are doubtful; see the notes after them.", "structure": {"cell": {"a": 3.878, "b": 8.24, "c": 8.318, "alpha": 63.42, "beta": 83.74, "gamma": 83.48}, "sites": [["Cu", "1a", 0, 0, 0], ["Cu", "1f", 0.5, 0, 0.5], ["Cu", "2i", 0.2037, 0.6289, 0.4761], ["C", "2i", 0.306, 0.5927, 0.09], ["C", "2i", 0.3808, 0.6832, 0.9039], ["C", "2i", 0.4288, 0.4109, 0.1848], ["S", "2i", 0.0436, 0.7063, 0.1981], ["S", "2i", 0.2358, 0.9118, 0.7845], ["S", "2i", 0.3563, 0.2994, 0.4208]], "relaxed_in": "r²SCAN", "starting_structure": "a calculated one from the Open Quantum Materials Database", "slab": {"atoms": 96, "thickness_A": 10.5, "surface_cell": {"a": 8.7, "b": 15.61, "gamma": 99.1}}}, "values": {"surface_energy_J_per_m2": 0.23, "work_function_eV": 5.33, "tensile_surface_stress_averaged_over_directions_N_per_m": 0.7, "outer_atoms_move_out_from_slab_middle_A": {"Cu": -1.29}}, "ground_state": {"method": "r²SCAN", "program": "dft", "energy_above_hull_meV_per_atom": 177, "magnetic_order": "none"}, "notes_on_the_results": {"notes": ["Relaxing moves Cu atoms by up to 1.3 Å, so the values are of a face that has rearranged, and may no longer end as it was cut.", "The atoms of so soft a crystal can stay where the learned potential left them, with forces under the limit, so the outer atoms' moves are unsure.", "Another cut of this face gives 0.24 J/m², as the mean of its two sides."]}, "run_times": {"this_property": ["The learned potential PET-OMat, first guess at the structure, which DFT may not use (16 atoms): 12 s on 4 vCPUs (AMD EPYC).", "The learned potential PET-OMat, screening and relaxations of candidate slabs, 3 runs (at most 112 atoms): from 3.9 min (1 face) to 11 min (12 faces) on 16 vCPUs, summing to 19 min.", "r²SCAN relaxation in a fixed cell, 5 runs (cell with vacuum): from 56 s (48 atoms, 25 k-points, 6 steps) to 2.2 min (96 atoms, 15 k-points, 6 steps) on 16 vCPUs (AMD EPYC), summing to 8.1 min.", "r²SCAN single point, 10 runs: from 32 s (16 atoms, 931 k-points) to 1.9 min (96 atoms, 28 k-points, cell with vacuum) on 16 vCPUs (AMD EPYC), summing to 12 min.", "Together these used 10 vCPU-hours.", "These runs were for 5 cuts of its faces together."]}}